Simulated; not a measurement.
{"formula": "Y2Ru3Ga5", "space_group": "Ibam", "property": "orbital make-up of the electronic states", "method": {"name": "r²SCAN, with Löwdin's projections of the states", "program": "our DFT code", "known_error": "In our tests on 61 crystals, our DFT code and VASP agreed within 0.05 eV on a centre and 1 point on a share nine times in ten, but another choice of orbitals often changes a share by 10 to 60% of itself, and typically moves a centre by 0.1 eV, or by 0.3 for an early metal's d and 0.7 for a metal's p."}, "notes": ["Our DFT code projects the states on free atoms' orbitals, made orthogonal by Löwdin's method, and our own script averages over energy, so counts and shares are approximate.", "A shell's centre is the mean energy of the middle 80% of its filled states, over all its element's atoms, and its marks are the means around their 10% and 90% points. Its count includes its share of the bonds, so a formally empty shell has one too.", "Energies are from the Fermi level, and states are counted down to −12 eV, or −17 for Y 4d, Ga 4s and Ga 4p. A shell may have gaps between its marks, so its centre is a mean and needn't be a level. Weight in a distant band can pull a mark far out, and the centre too.", "Densities of states are of both spins, and are converged to about 5%, except beside narrow peaks and in dips. Those at the Fermi level are averaged over about 0.1 eV, so beside a steep edge they take in its tail.", "The rest of the states lies in shells that aren't named, such as most elements' outer s, or in no orbital, as between the atoms. Most metals' empty p shells aren't projected on, so their neighbours' counts and shares take in part of that weight.", "The d shell of Y is wide enough to take in part of the neighbours' states, so its weight in the filled states and at the Fermi level can be too high.", "The remaining notes are on the crystal's structure and ground state.", "r²SCAN can give a metal moments that are too large, or that the real one lacks, and can choose the wrong order."], "caution": "The crystal's structure or ground state is in some doubt; see the notes after the results.", "structure": {"cell": {"a": 9.674, "b": 12.897, "c": 5.676}, "sites": [["Y", "8j", 0.2286, 0.3562, 0], ["Ru", "4a", 0, 0, 0.25], ["Ru", "8j", 0.0757, 0.6517, 0], ["Ga", "4b", 0.5, 0, 0.25], ["Ga", "8g", 0, 0.2006, 0.25], ["Ga", "8j", 0.1861, 0.0847, 0]], "relaxed_in": "r²SCAN", "starting_structure": "a calculated one from the Open Quantum Materials Database"}, "values": {"filled_shells": {"Y 4d": {"electrons_per_atom": 2.0, "centre_eV": -2.36, "lower_mark_eV": -6.5, "upper_mark_eV": -0.3}, "Ru 4d": {"electrons_per_atom": 7.4, "centre_eV": -2.05, "lower_mark_eV": -4.1, "upper_mark_eV": -0.6}, "Ga 4s": {"electrons_per_atom": 1.1, "centre_eV": -6.51, "lower_mark_eV": -8.9, "upper_mark_eV": -2.5}, "Ga 4p": {"electrons_per_atom": 2.1, "centre_eV": -2.97, "lower_mark_eV": -7.0, "upper_mark_eV": -0.6}}, "states_at_the_fermi_level_per_eV_per_atom": 0.57, "mean_states_per_eV_per_atom_in_ranges_from_the_fermi_level": {"−1.5 to 0 eV": 0.83, "−0.3 to 0 eV": 0.66, "0 to 0.3 eV": 0.53, "0 to 1.5 eV": 0.42}, "shares_at_the_fermi_level_percent": {"Ru 4d": 42, "Ga 4p": 29, "Y 4d": 22, "Ga 4s": 3, "the rest": 4}, "states_at_the_fermi_level_per_eV_per_atom_of_its_element": {"Y 4d": 0.62, "Ru 4d": 0.81, "Ga 4s": 0.035, "Ga 4p": 0.33}}, "ground_state": {"method": "r²SCAN", "program": "our DFT code", "energy_above_hull_meV_per_atom": 11, "magnetic_order": "ferromagnetic", "kind_of_order_is_decided_in_this_method": false}, "notes_on_the_results": {"notes": ["Within 1.5 eV of the Fermi level the density of states, per eV and atom and averaged over about 0.1 eV, is highest (1.14) at −1.25 eV. Within 1.5 eV of the Fermi level it is lowest (0.27) at +0.80 eV.", "The remaining notes are on the crystal's structure and ground state.", "The magnetic order is undecided, since the lowest states are too close to rank with confidence.", "The ground state leaves out spin–orbit coupling, which is strong on Ru, and can change or remove the moments, and with them the order and any gap."]}, "run_times": {"this_property": ["Our DFT code, r²SCAN single point with density of states (20 atoms, 7×7×7 k-mesh, 14×14×14 k-mesh for the density of states, spin-polarised): 5.4 min on 16 vCPUs (AMD EPYC)."]}}